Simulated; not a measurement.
{"formula": "La2Pt4In3Ge", "space_group": "P-4m2", "property": "relaxed structure and formation energy", "method": {"name": "r²SCAN", "program": "our DFT code", "known_error": "On alloys and other crystals with few anions or none in our tests, it missed measured formation enthalpies by 0.05 eV per atom and volumes by 1.5% on average. Its competing phases and elements may have used any of our builds. Put on one zero, their energies agreed within 0.13 meV per atom in nine of ten, but about one magnetic run in fifty ended in another state."}, "notes": ["A learned potential took the relaxation's first steps, and DFT finished it. No distortion of lower symmetry was looked for, except any that an order of spins or orbitals brings, so the crystal may be unstable against one.", "The values with spin–orbit coupling rest on a further run, with no atom moved. All the others leave it out. In our tests on six compounds, our DFT code and VASP differed by 0.01 eV per atom on average in the coupling's effect on the formation energy.", "The hull is built from a list of measured and predicted phases of these elements, in the same method. Most of those were relaxed by a learned potential and then loosely by DFT, which in a few left the potential's cell as it was.", "In our tests the cohesive energies of 22 transition metals missed by 0.4 eV per atom on average, and a compound carries its elements' errors in proportion.", "The states at the Fermi level are averaged over about 0.1 eV.", "A label such as Pt1 counts that element's sites, in the structure's order.", "The formation energy is relative to double hcp La, fcc Pt, tetragonal In and diamond Ge.", "Our list of phases has no other structure of this formula, so none was compared."], "structure": {"cell": {"a": 4.658, "c": 10.214}, "sites": [["La", "2g", 0, 0.5, 0.2469], ["Pt", "1a", 0, 0, 0], ["Pt", "1b", 0.5, 0.5, 0], ["Pt", "2g", 0, 0.5, 0.6167], ["In", "1c", 0.5, 0.5, 0.5], ["In", "2g", 0, 0.5, 0.8728], ["Ge", "1d", 0, 0, 0.5]], "relaxed_in": "r²SCAN", "before_relaxation": {"source": "a guess, made by putting other elements into a known structure and scaling its cell", "space_group": "P-4m2", "cell": {"a": 4.563, "c": 10.67}, "sites": [["La", "2g", 0, 0.5, 0.256], ["Pt", "1a", 0, 0, 0], ["Pt", "1b", 0.5, 0.5, 0], ["Pt", "2g", 0, 0.5, 0.6247], ["In", "1c", 0.5, 0.5, 0.5], ["In", "2g", 0, 0.5, 0.8734], ["Ge", "1d", 0, 0, 0.5]]}}, "values": {"formation_energy_eV_per_atom": -0.874, "energy_above_hull_meV_per_atom": 90, "cohesive_energy_eV_per_atom": 5.04, "band_gap_eV": 0.0, "states_at_fermi_level_per_eV_per_atom": 0.55, "unenhanced_sommerfeld_coefficient_mJ_per_K2_per_mol_of_atoms": 1.3, "density_g_per_cm3": 11.05, "volume_Å3_per_atom": 22.16, "magnetic_order": "none", "formation_energy_with_spin_orbit_eV_per_atom": -0.85, "band_gap_with_spin_orbit_eV": 0.0, "states_at_fermi_level_with_spin_orbit_per_eV_per_atom": 0.56, "dimensions_of_bonding": 3, "is_polar": false, "nearest_neighbours_Å": {"Pt–Ge": 2.62, "Pt–In": 2.62, "La–Pt": 3.43}, "neighbours": {"La": "9 Pt (4 at 3.43, 4 at 3.58 and 1 at 3.78 Å), 6 In (2 at 3.48 and 4 at 3.51 Å) and 2 Ge at 3.48 Å", "Pt1 and Pt2": "4 In at 2.67 Å, 4 Pt at 3.29 Å and 4 La at 3.43 Å", "Pt3": "3 In at 2.62 Å, 2 Ge at 2.62 Å and 5 La (4 at 3.58 and 1 at 3.78 Å)", "In1": "4 Pt at 2.62 Å, 4 Ge at 3.29 Å and 4 La at 3.48 Å", "In2": "5 Pt (1 at 2.62 and 4 at 2.67 Å) and 4 La at 3.51 Å", "Ge": "4 Pt at 2.62 Å, 4 In at 3.29 Å and 4 La at 3.48 Å"}, "lowest_mixture_of_other_formulas": [{"formula": "LaPt2In2", "space_group": "P2_1/m", "share_of_atoms": 0.75, "formation_energy_eV_per_atom": -0.937, "structure_is_by_analogy": true}, {"formula": "LaPt2Ge2", "space_group": "P2_1/c", "share_of_atoms": 0.25, "formation_energy_eV_per_atom": -1.045, "structure_is_from": "the Materials Project"}], "energy_above_that_mixture_meV_per_atom": 90}, "notes_on_the_results": {"notes": ["No lower state came from starting with parallel or opposed spins."]}, "run_times": {"relaxation_and_ground_state": ["The learned potential PET-MAD, first guess at the structure, which DFT may not use (10 atoms): 10 s on 4 vCPUs (AMD EPYC).", "Our DFT code, r²SCAN single point, 9 runs: from 11 s (10 atoms, 144 k-points, light settings) to 52 s (20 atoms, 72 k-points, spin-polarised, light settings) on 4 vCPUs, summing to 4.2 min.", "Our DFT code, r²SCAN single point, 2 runs (20 atoms, 72 k-points, spin-polarised, light settings): 17 to 24 s each on 16 vCPUs (AMD EPYC).", "Our DFT code, r²SCAN relaxation (10 atoms, 192 k-points, 4 steps): 11 s on 16 vCPUs (AMD EPYC).", "Our DFT code, r²SCAN single point with band energies (10 atoms, 196 k-points, bands at 121 k-points): 12 s on 16 vCPUs (AMD EPYC).", "Our DFT code, r²SCAN single point with density of states (10 atoms, 147 k-points, 1,176-point k-mesh for the density of states): 12 s on 16 vCPUs (AMD EPYC).", "Our DFT code, r²SCAN+SOC single point with density of states (10 atoms, 147 k-points, 1,176-point k-mesh for the density of states): 43 s on 16 vCPUs (AMD EPYC).", "Together these used 49 vCPU-minutes."]}}